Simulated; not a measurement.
{"formula": "La8NiRh2C", "space_group": "P2/m", "property": "electric field gradients and quadrupole couplings", "method": {"name": "r²SCAN", "program": "our DFT code", "known_error": "In our tests on 74 crystals, 83 quadrupole couplings of various elements lay typically 10% from the measured ones, and within 25% four times in five, though small ones can be far off."}, "notes": ["The gradients are for atoms at rest. Vzz is the tensor's principal value of largest size. A coupling is the size of eQVzz/h, for the isotope's tabulated quadrupole moment Q (Stone, IAEA, INDC(NDS)-0833, 2021). A site's number counts its element's sites in the structure's order.", "The gradient at Ni is less sure than the known error says. In our repeats of gradients over 0.3 × 10²¹ V/m² that passed our other checks, our DFT code's and VASP's sizes differed by over a quarter at 17 of 48 sites of Ni and 12 of 44 of Ir, against 4% of all others."], "caution": "Some of these results are doubtful; see the notes after them.", "structure": {"cell": {"a": 6.624, "b": 8.352, "c": 6.696, "beta": 91.41}, "sites": [["La", "2m", 0.2768, 0, 0.325], ["La", "2n", 0.2661, 0.5, 0.3051], ["La", "4o", 0.2136, 0.2704, 0.8332], ["Ni", "1a", 0, 0, 0], ["Rh", "2l", 0.5, 0.251, 0.5], ["C", "1b", 0, 0.5, 0]], "relaxed_in": "r²SCAN", "starting_structure": "a calculated one from the Alexandria database"}, "values": {"sites": {"La1": {"Vzz_1e21_V_per_m2": 1.14, "asymmetry": 0.05, "Vzz_axis": "at 87° to its shortest bond (to Rh)", "isotope": "139La", "quadrupole_coupling_size_MHz": 5.65, "highest_NQR_line_MHz": 1.21}, "La2": {"Vzz_1e21_V_per_m2": -17.4, "asymmetry": 0.09, "Vzz_axis": "towards a neighbouring C", "isotope": "139La", "quadrupole_coupling_size_MHz": 86.8, "highest_NQR_line_MHz": 18.6}, "La3": {"Vzz_1e21_V_per_m2": -17.9, "asymmetry": 0.46, "Vzz_axis": "towards a neighbouring C", "isotope": "139La", "quadrupole_coupling_size_MHz": 88.9, "highest_NQR_line_MHz": 18.6}, "Ni": {"Vzz_1e21_V_per_m2": 3.03, "asymmetry": 0.61, "isotope": "61Ni", "quadrupole_coupling_size_MHz": 11.9, "highest_NQR_line_MHz": 6.28}, "Rh": {"Vzz_1e21_V_per_m2": 4.79, "asymmetry": 0.6}, "C": {"Vzz_1e21_V_per_m2": 0.37, "asymmetry": 0.41}}}, "ground_state": {"method": "r²SCAN", "program": "our DFT code", "energy_above_hull_meV_per_atom": 86, "magnetic_order": "none"}, "notes_on_the_results": {"notes": ["At Ni, Rh and C, a coarser mesh of k-points may change the gradient by up to a quarter, or by 0.04 × 10²¹ V/m² where it is small."]}, "run_times": {"this_property": ["Our DFT code, r²SCAN single point with electric field gradients, 2 runs (12 atoms): 15 s (240 k-points) and 30 s (490 k-points) on 16 vCPUs (AMD EPYC)."]}}